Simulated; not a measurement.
{"formula": "Y2Si2O7", "space_group": "P2_1/c", "property": "infrared spectrum", "method": {"name": "r²SCAN, from the harmonic vibrations at Γ and the Born charges", "program": "dft", "known_error": "In our tests of r²SCAN on 200 measured infrared and Raman lines of 41 crystals, half of the frequencies were within 1.6% and nine in ten within 7%, soft ones worst, but no intensity was compared with a measurement."}, "notes": ["By symmetry, the optical modes are 15Ag + 15Bg, seen in Raman spectra alone; and 17Au + 16Bu, seen in infrared spectra alone.", "The lines are at their harmonic, transverse frequencies. Stability away from Γ wasn't calculated. Only some are described one by one, mostly the strongest. Intensities are areas, averaged over directions and for a mole of the formula as it's written. A relative one has the largest as 100, and is null where symmetry forbids the line. Brackets give the direction of the field that is absorbed. Only the main shares of the kinetic energy are given. A line with no motion named may still stretch bonds.", "The remaining notes are on the crystal's structure and ground state.", "The gap in r²SCAN is typically 20 to 30% too narrow, by our tests."], "structure": {"cell": {"a": 4.701, "b": 10.852, "c": 5.594, "beta": 96.08}, "sites": [["Y", "4e", 0.388, 0.1507, 0.5927], ["Si", "4e", 0.1404, 0.6118, 0.3566], ["O", "2a", 0, 0, 0], ["O", "4e", 0.1179, 0.2018, 0.2512], ["O", "4e", 0.2944, 0.5514, 0.1348], ["O", "4e", 0.3772, 0.6823, 0.5399]], "relaxed_in": "r²SCAN", "starting_structure": "a calculated one from the Materials Project"}, "values": {"infrared_active_lines": 33, "strongest_line_cm-1": 910, "its_intensity_km_per_mol": 2130, "total_intensity_km_per_mol": 9408, "highest_polar_longitudinal_frequency_cm-1": 1151, "lines": [{"frequency_cm-1": 68, "symmetry": "Ag", "relative_intensity": null, "raman_active": true, "kinetic_energy": "Y 66%, O 23%"}, {"frequency_cm-1": 276, "symmetry": "Au (∥ b)", "relative_intensity": 21, "raman_active": false, "kinetic_energy": "O 55%, Y 36%", "motion": "stretches Y–O"}, {"frequency_cm-1": 320, "symmetry": "Bu (⊥ b)", "relative_intensity": 27, "raman_active": false, "kinetic_energy": "O 61%, Y 26%", "motion": "stretches Y–O"}, {"frequency_cm-1": 491, "symmetry": "Au (∥ b)", "relative_intensity": 43, "raman_active": false, "kinetic_energy": "O 71%, Si 28%", "motion": "bends Si₂O₇ groups"}, {"frequency_cm-1": 843, "symmetry": "Bu (⊥ b)", "relative_intensity": 38, "raman_active": false, "kinetic_energy": "O 83%, Si 17%", "motion": "stretches Si–O"}, {"frequency_cm-1": 883, "symmetry": "Au (∥ b)", "relative_intensity": 52, "raman_active": false, "kinetic_energy": "O 64%, Si 36%", "motion": "stretches Si–O antisymmetrically"}, {"frequency_cm-1": 910, "symmetry": "Bu (⊥ b)", "relative_intensity": 100, "raman_active": false, "kinetic_energy": "O 56%, Si 44%", "motion": "stretches Si–O antisymmetrically"}, {"frequency_cm-1": 945, "symmetry": "Bu (⊥ b)", "relative_intensity": 28, "raman_active": false, "kinetic_energy": "O 70%, Si 30%", "motion": "stretches Si–O antisymmetrically"}, {"frequency_cm-1": 1088, "symmetry": "Au (∥ b)", "relative_intensity": 23, "raman_active": false, "kinetic_energy": "O 86%", "motion": "stretches Si–O antisymmetrically"}, {"frequency_cm-1": 1126, "symmetry": "Bu (⊥ b)", "relative_intensity": 12, "raman_active": false, "kinetic_energy": "O 80%, Si 19%", "motion": "stretches Si–O antisymmetrically"}], "all_absorbing_lines_cm-1": [106, 115, 120, 151, 159, 193, 194, 211, 217, 231, 237, 265, 276, 320, 351, 385, 407, 432, 469, 469, 491, 507, 511, 557, 576, 838, 843, 883, 910, 936, 945, 1088, 1126], "their_relative_intensities": [2, 0, 1, 2, 0, 5, 0, 4, 10, 0, 16, 10, 21, 27, 5, 0, 1, 1, 6, 0, 43, 20, 1, 1, 12, 0, 38, 52, 100, 0, 28, 23, 12]}, "ground_state": {"method": "r²SCAN", "program": "dft", "energy_above_hull_meV_per_atom": 0, "magnetic_order": "none"}, "notes_on_the_results": {"notes": ["The Born charges, as means over directions and each element's atoms, are 3.74 for Y, 3.44 for Si and −2.05 for O."]}, "run_times": {"this_property": ["r²SCAN DFPT Γ-point phonons, permittivity and Born charges with their ground state (22 atoms, 40 k-points): 9.4 min on 16 vCPUs (AMD EPYC)."]}}